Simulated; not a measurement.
{"formula": "Ca3Ag3Zn2", "space_group": "Cmcm", "property": "orbital make-up of the electronic states", "method": {"name": "r²SCAN, with Löwdin's projections of the states", "program": "our DFT code", "known_error": "In our tests on 61 crystals, our DFT code and VASP agreed within 0.05 eV on a centre and 1 point on a share nine times in ten, but another choice of orbitals often changes a share by 10 to 60% of itself, and typically moves a centre by 0.1 eV, or by 0.3 for an early metal's d and 0.7 for a metal's p."}, "notes": ["Our DFT code projects the states on free atoms' orbitals, made orthogonal by Löwdin's method, and our own script averages over energy, so counts and shares are approximate.", "A shell's centre is the mean energy of the middle 80% of its filled states, over all its element's atoms, and its marks are the means around their 10% and 90% points. Its count includes its share of the bonds, so a formally empty shell has one too.", "In our tests against measurement (in arXiv:1505.05245 and arXiv:2007.11150), r²SCAN put the d states of Zn and Cd 1.6 to 3.2 eV too high.", "Energies are from the Fermi level, and states are counted down to −12 eV, or −17 for Zn 3d. A shell may have gaps between its marks, so its centre is a mean and needn't be a level. Weight in a distant band can pull a mark far out, and the centre too.", "Densities of states are of both spins, and are converged to about 5%, except beside narrow peaks and in dips. Those at the Fermi level are averaged over about 0.1 eV, so beside a steep edge they take in its tail.", "The empty d shell of Ca is projected on for the shares, and not for the counts.", "The d shell of Ca is wide enough to take in part of the neighbours' states, so its weight at the Fermi level can be too high."], "caution": "Some of these results are doubtful; see the notes after them.", "values": {"filled_shells": {"Ag 4d": {"electrons_per_atom": 9.9, "centre_eV": -5.13, "lower_mark_eV": -5.8, "upper_mark_eV": -4.6}, "Zn 3d": {"electrons_per_atom": 10.0, "centre_eV": -7.49, "lower_mark_eV": -7.6, "upper_mark_eV": -7.2}}, "states_at_the_fermi_level_per_eV_per_atom": 0.47, "mean_states_per_eV_per_atom_in_ranges_from_the_fermi_level": {"−1.5 to 0 eV": 0.38, "−0.3 to 0 eV": 0.49, "0 to 0.3 eV": 0.5, "0 to 1.5 eV": 0.59}, "shares_at_the_fermi_level_percent": {"Ca 3d": 36, "Ag 4d": 2, "the rest": 62}, "states_at_the_fermi_level_per_eV_per_atom_of_its_element": {"Ca 3d": 0.45, "Ag 4d": 0.028, "Zn 3d": 0.004}}, "structure": {"cell": {"a": 4.483, "b": 10.876, "c": 15.262}, "sites": [["Ca", "4c", 0, 0.1265, 0.25], ["Ca", "8f", 0, 0.4135, 0.106], ["Ag", "4c", 0, 0.8316, 0.25], ["Ag", "8f", 0, 0.1194, 0.0389], ["Zn", "8f", 0, 0.2902, 0.5989]], "relaxed_in": "r²SCAN", "starting_structure": "a calculated one from the Alexandria database"}, "ground_state": {"method": "r²SCAN", "program": "our DFT code", "energy_above_hull_meV_per_atom": 3, "magnetic_order": "none"}, "notes_on_the_results": {"notes": ["Within 1.5 eV of the Fermi level the density of states, per eV and atom and averaged over about 0.1 eV, is highest (0.73) at +0.50 eV. Within 1.5 eV of the Fermi level it is lowest (0.30) at −1.35 eV.", "The rest of the states lies in shells that aren't named, such as most elements' outer s, or in no orbital, as between the atoms. At the Fermi level it is so large that the named shells are a poor description. Most metals' empty p shells aren't projected on, so their neighbours' counts and shares take in part of that weight."]}, "run_times": {"this_property": ["Our DFT code, r²SCAN single point with density of states, 2 runs (16 atoms, 243 k-points, 1,280-point k-mesh for the density of states): 49 to 52 s each on 16 vCPUs (AMD EPYC).", "Of these, the runs added for the analysis of the shells (methods run: r²SCAN) used 14 vCPU-minutes.", "Of these, the runs added for the analysis of the Fermi level (methods run: r²SCAN) used 13 vCPU-minutes.", "A calculation may also rest on runs that weren't added for it."]}}